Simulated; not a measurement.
{"formula": "ThZrN2Te", "space_group": "P2_1/m", "property": "effective masses", "method": {"name": "r²SCAN without spin–orbit coupling or phonons, as the bare bands' conductivity masses, averaged over each edge's carriers at 300 K", "program": "The DFT code and BoltzTraP2 26.3.1", "known_error": "We have no test on the bands of thorium, whose masses depend strongly on the functional."}, "notes": ["A carrier's mass is the harmonic mean over directions.", "The distance to the next band is the least at one k-point, among the states within 0.1 eV of the edge.", "In reality an actinide's 5f bands are much changed by spin–orbit coupling and by correlation, which are left out, so the figures for any edge that is made of them are only a rough guide.", "Coordinates of k are in the reciprocal axes of the conventional cell.", "The remaining notes are on the crystal's structure and ground state.", "The gap in r²SCAN is typically 20 to 30% too narrow, by our tests."], "structure": {"cell": {"a": 7.006, "b": 4.138, "c": 7.777, "beta": 110.31}, "sites": [["Th", "2e", 0.176, 0.25, 0.4299], ["Zr", "2e", 0.1317, 0.25, 0.9205], ["N", "2e", 0.9855, 0.25, 0.6298], ["N", "2e", 0.9818, 0.25, 0.1095], ["Te", "2e", 0.5329, 0.25, 0.2356]], "relaxed_in": "r²SCAN", "starting_structure": "a calculated one from the Alexandria database"}, "values": {"electron_mass_mₑ": 1.0, "electron_masses_by_direction_mₑ": {"at 10° from c": 0.67, "along b": 1.0, "at 10° from the normal to the bc plane": 2.1}, "electron_density_of_states_mass_mₑ": 1.9, "effective_density_of_conduction_states_at_300_K_per_cm3": 6.3e+19, "conduction_bottom_at": "near k = (0.5, 0.45, −0.5)", "distance_to_the_next_conduction_band_eV": 0.0, "hole_mass_mₑ": 0.55, "hole_masses_by_direction_mₑ": {"along b": 0.24, "at 6° from [101]": 1.1, "along [10−1]": 2.5}, "hole_density_of_states_mass_mₑ": 0.85, "effective_density_of_valence_states_at_300_K_per_cm3": 2e+19, "valence_top_at": "zone-boundary point k = (0.5, 0, −0.5)", "distance_to_the_next_valence_band_eV": 0.62}, "ground_state": {"method": "r²SCAN", "program": "dft", "energy_above_hull_meV_per_atom": 14, "magnetic_order": "none"}, "run_times": {"this_property": ["r²SCAN single point with band energies, 2 runs (10 atoms, 50 k-points): 9 s (bands at 1 k-point) and 25 s (bands at 78 k-points) on 4 vCPUs (Intel Xeon).", "r²SCAN single point with band energies, 4 runs (10 atoms, 50 k-points): from 11 s (bands at 286 k-points) to 22 s (bands at 320 k-points) on 16 vCPUs (Intel Xeon), summing to 69 s.", "BoltzTraP2, band interpolation and Boltzmann transport (10 atoms, 5 bands, 570 irreducible k-points): 5 s on 4 vCPUs (Intel Xeon).", "Together these used 21 vCPU-minutes."]}}